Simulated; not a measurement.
{"formula": "Zr2NiPd", "space_group": "Amm2", "property": "orbital make-up of the electronic states", "method": {"name": "r²SCAN, with Löwdin's projections of the states", "program": "our DFT code", "known_error": "In our tests on 61 crystals, our DFT code and VASP agreed within 0.05 eV on a centre and 1 point on a share nine times in ten, but another choice of orbitals often changes a share by 10 to 60% of itself, and typically moves a centre by 0.1 eV, or by 0.3 for an early metal's d and 0.7 for a metal's p."}, "notes": ["Our DFT code projects the states on free atoms' orbitals, made orthogonal by Löwdin's method, and our own script averages over energy, so counts and shares are approximate.", "A shell's centre is the mean energy of the middle 80% of its filled states, over all its element's atoms, and its marks are the means around their 10% and 90% points. Its count includes its share of the bonds, so a formally empty shell has one too.", "Energies are from the Fermi level, and states are counted down to −12 eV, or −17 for Zr 4d. A shell may have gaps between its marks, so its centre is a mean and needn't be a level. Weight in a distant band can pull a mark far out, and the centre too.", "Densities of states are of both spins, and are converged to about 5%, except beside narrow peaks and in dips. Those at the Fermi level are averaged over about 0.1 eV, so beside a steep edge they take in its tail.", "The rest of the states lies in shells that aren't named, such as most elements' outer s, or in no orbital, as between the atoms. Most metals' empty p shells aren't projected on, so their neighbours' counts and shares take in part of that weight."], "values": {"filled_shells": {"Zr 4d": {"electrons_per_atom": 3.0, "centre_eV": -2.26, "lower_mark_eV": -4.8, "upper_mark_eV": -0.4}, "Ni 3d": {"electrons_per_atom": 8.8, "centre_eV": -2.23, "lower_mark_eV": -3.2, "upper_mark_eV": -1.5}, "Pd 4d": {"electrons_per_atom": 9.1, "centre_eV": -4.33, "lower_mark_eV": -5.0, "upper_mark_eV": -2.7}}, "states_at_the_fermi_level_per_eV_per_atom": 0.53, "mean_states_per_eV_per_atom_in_ranges_from_the_fermi_level": {"−1.5 to 0 eV": 0.68, "−0.3 to 0 eV": 0.65, "0 to 0.3 eV": 0.61, "0 to 1.5 eV": 1.0}, "shares_at_the_fermi_level_percent": {"Zr 4d": 63, "Ni 3d": 11, "Pd 4d": 4, "the rest": 22}, "states_at_the_fermi_level_per_eV_per_atom_of_its_element": {"Zr 4d": 0.67, "Ni 3d": 0.23, "Pd 4d": 0.095}}, "structure": {"cell": {"a": 4.178, "b": 3.347, "c": 10.22}, "sites": [["Zr", "2a", 0, 0, 0], ["Zr", "2b", 0.5, 0, 0.2816], ["Ni", "2a", 0, 0, 0.7332], ["Pd", "2b", 0.5, 0, 0.5594]], "relaxed_in": "r²SCAN", "starting_structure": "a calculated one from the Open Quantum Materials Database"}, "ground_state": {"method": "r²SCAN", "program": "our DFT code", "energy_above_hull_meV_per_atom": 28, "magnetic_order": "none"}, "notes_on_the_results": {"notes": ["Within 1.5 eV of the Fermi level the density of states, per eV and atom and averaged over about 0.1 eV, is highest (1.50) at +0.55 eV. Within 1.5 eV of the Fermi level it is lowest (0.42) at the lower end of that range."]}, "run_times": {"this_property": ["Our DFT code, r²SCAN single point with density of states (4 atoms, 1,089 k-points, 7,056-point k-mesh for the density of states): 31 s on 16 vCPUs (AMD EPYC)."]}}